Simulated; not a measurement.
{"formula": "InGaO3", "space_group": "P6_3/mmc", "property": "point defect", "of": {"defect": "In vacancy"}, "method": {"name": "r²SCAN supercell at one k-point, searched from several starting structures in PBEsol, corrected for its size, and set against HSE06's band edges, with the energies of the states that are stable or nearly so from a larger supercell of 190 atoms", "program": "VASP 6.6.1, with our DFT code for the band edges and the permittivity, and pydefect 0.10.1 for the correction", "known_error": "This sort of defect wasn't checked systematically, but donors' levels deeper than 0.1 eV were 0.4 eV from measured ones on average, and anion vacancies' 0.6 eV, and localised holes were up to 0.8 eV too deep; formation energies were 0.5 eV off for Schottky and Frenkel pairs, nearly all in halides, and a like calculation of neutral oxygen vacancies was 0.8 eV off; those tests had no larger supercell."}, "notes": ["Charges from +3 to −3 were calculated, in a supercell of 90 atoms whose images lie 10.0 Å apart. There, at one mean-value k-point, away from Γ, VASP relaxed 47 defect structures with PBEsol, and then, with r²SCAN, the best at each charge that the defect held. A relaxation stops, often at its first step in the second functional, once it is predicted to gain under 4 meV more in the first or 8 meV in the second, and that gain is counted. One that runs out of steps may have up to 50 meV left. The size correction (after Kumagai and Oba) uses a static permittivity of 9.6 to 16.1 by axis.", "At a charge of −1 or above, the vacancy's holes can bond the anions around it in many ways. So further starting structures brought those anions together, or moved one towards the empty site. The most promising new structures, if any, were also relaxed in r²SCAN, and count where it finds them clearly lower. A still lower one isn't ruled out.", "O₂ is taken as no richer than at 1000 K and 1 bar, and all else is at 0 K.", "The remaining notes are on the crystal's structure and ground state.", "The gap of an oxide of Zn, Cd, In or tetravalent Sn in r²SCAN is often half the real one."], "caution": "Some of these results are doubtful; see the notes after them.", "values": {"host_band_gap_eV": 3.28, "stable_charges": null, "transition_levels": [{"charges": "-1/-2", "above_valence_band_eV": null, "below_conduction_band_eV": null}, {"charges": "-2/-3", "above_valence_band_eV": 2.05, "below_conduction_band_eV": 1.22, "kind": "hole localised at the defect"}], "formation_energy_with_fermi_level_at_valence_band_top_eV": {"+2": 3.88, "+1": 4.88, "-1": null, "-2": 9.57, "-3": 11.63}, "formation_energy_with_fermi_level_in_mid_gap_eV": 6.29, "growth_for_these_energies": {"favours_the_defect": "most", "chemical_potentials_from_elements_at_0_K_eV": {"In": -2.99}, "in_equilibrium_with": ["O₂ gas at 1000 K and 1 bar", "solid Ga₂O₃ from the Materials Project"]}, "opposite_growth": {"chemical_potentials_from_elements_at_0_K_eV": {"In": -0.01}, "in_equilibrium_with": ["solid Ga₂O₃ from the Materials Project", "solid InO from Alexandria"], "adds_to_formation_energy_eV": 2.98}, "unpaired_electrons": {"-2": 1, "-3": 0}}, "structure": {"cell": {"a": 3.321, "c": 12.045}, "sites": [["In", "2a", 0, 0, 0], ["Ga", "2c", "1/3", "2/3", 0.25], ["O", "2b", 0, 0, 0.25], ["O", "4f", "1/3", "2/3", 0.0875]], "relaxed_in": "r²SCAN", "starting_structure": "a measured one from the Crystallography Open Database"}, "ground_state": {"method": "r²SCAN", "program": "our DFT code", "energy_above_hull_meV_per_atom": 0, "magnetic_order": "none"}, "notes_on_the_results": {"notes": ["Aligned by the mean electrostatic potential, HSE06's valence-band top lies 0.80 eV below r²SCAN's, and its conduction-band bottom 0.25 eV above r²SCAN's, whose gap is 2.22 eV with the supercell's settings. Unless it is said below, a deep level stays put while those edges move, so its depth changes by that edge's shift.", "With r²SCAN, VASP also relaxed the states that are stable or nearly so in a larger supercell, of 190 atoms whose images lie 13.8 Å apart, and corrected them likewise. That changed their energies by +0.04 eV at +2, +0.08 eV at +1, +0.07 eV at 0, −0.04 eV at −2, −0.04 eV at −2 with the hole trapped, −0.03 eV at −2 with the hole trapped in another way, −0.04 eV at −2 with the hole trapped in another way and −0.16 eV at −3. The results include those changes, while the structures, the relaxation that follows a capture and any other state's energy are the first cell's. Counting from the valence-band top, the first cell alone gave (+2/+1) at 0.96 eV; (+1/−2) unsettled at 1.60 eV; (−2/−3) at 2.18 eV. Not all of that is settled. A still larger cell might move (−2/−3) by up to as much again, either way.", "The level (−1/−2) isn't given: a further hole may well be held like the one before it, but this method can't show how deeply. At the level (−2/−3) the hole is localised on a single O (one with 1 Ga and 2 In neighbours). Its energy is taken from the orbital that it empties, in the distorted cell with that orbital filled, since r²SCAN would spread it out, and moves with the valence-band top from r²SCAN to HSE06.", "At a charge of −3, its 6 nearest O (at first 2.19 Å away) move about 0.25 Å outwards. At a charge of +1, with two unpaired electrons and 55% of the atoms' spin on one O, one O atom nearby moves 2.3 Å, into the empty site, and then has 1 O at 1.27 Å. At a charge of +2, with one unpaired electron and 68% of the atoms' spin on two O, one O atom nearby moves 2.4 Å, into the empty site, and then has 2 O at 1.40 Å. At a charge of −2 the defect has the localised hole. 81% of its orbital is on one O. The O's bond to Ga, of 1.86 Å, lengthens by 0.13 Å, and its 2 bonds to In, of 2.10 Å, lengthen by 0.12 Å.", "The following capture's numbers are only for information, and aren't settled, since the energy of one of its two charges isn't. At a charge of 0 the defect can capture a hole from the valence-band top, which frees 1.93 eV. The atoms then move, by 3.7 amu^½ Å in mass-weighted distance, and give 0.95 eV to phonons, so the emission peaks at 0.97 eV. Of that relaxation, 0.26 eV is the correction for the cell's size, mostly for the ions' polarisation beyond it. The motion and its forces are only those within the cell. By the forces that set off that motion, the phonons' mean energy is 48 meV, and so the Huang–Rhys factor is 20. That makes the band 0.50 eV wide at half its height in the cold, and 0.59 eV at 300 K. The two states' parabolas cross 0.25 eV up, which is the classical barrier to capture without light. Any error in HSE06's gap passes into these energies. This capture is at the level (+1/0), 1.93 eV above the valence-band top and 1.35 eV below the conduction-band bottom. That isn't among the levels above, since the state at a charge of 0 misses being stable by 0.36 eV where it comes nearest. In that state, with one unpaired electron and 71% of the atoms' spin on one O, one O atom nearby moves 2.0 Å, into the empty site, and then has 1 O at 1.38 Å.", "These further numbers aren't settled. States at a charge of +3 and −1 aren't counted, since this method can't put a further, loosely held hole on the same footing as the trapped first one. If they are counted, then by r²SCAN's own states, at +3, +2, +1, 0, −1, −2 and −3, without the trapped one, (+3/+2) lies 0.19 eV above the valence-band top, the metastable (−1/−2) lies 1.58 eV above the valence-band top and (+1/−2) lies 1.63 eV below the conduction-band bottom.", "With the Fermi level at the valence-band top, Ga on In's site and a distant vacancy of Ga together cost 0.9 eV less, so there this vacancy may turn into such a pair. By this method a hole also traps itself in the perfect crystal, by 0.58 eV, so no more than the rest of its depth binds it to the defect. Whether a charge more positive than −1 is stable isn't known, since that turns on an energy that this method can't give.", "These numbers aren't settled, and are only for information. The charges that came out stable are +2, +1, −2 and −3. With the Fermi level at the valence-band top, the formation energy came out at 6.81 eV at a charge of 0 and 9.32 eV or less at −1. A bound isn't a run's energy, but that of the next charge with a weakly bound carrier added. Counted from the valence-band top, the runs put the level (+2/+1) at 1.01 eV and the level (+1/−2) at 1.56 eV.", "The size correction reaches 2.4 eV in the first supercell, so the energy at a charge of −3 is less sure. Each charge's spin was chosen at a k-point that splits degenerate levels, and in PBEsol unless another came close there, so a higher one may be the true one. Only the nearest neighbours are listed, so longer bonds may be left out. HSE06 often makes so wide a gap too narrow, by a few tenths of an eV or, in the widest, by over 2 eV, so levels may lie further from one edge or both than is given, and one just inside the true gap may be missed. The edges' error also passes into the formation energies of charged states, and of those with a shallow or localised carrier."]}, "run_times": {"this_property": ["Our DFT code, r²SCAN single point (10 atoms, 98 k-points): 6 s on 4 vCPUs (Intel Xeon Platinum 8259CL).", "Our DFT code, HSE06 single point with band energies (10 atoms, 98 k-points, bands at 5 k-points): 22 s on 16 vCPUs (AMD EPYC).", "Our DFT code, r²SCAN single point with band energies (10 atoms, 243 k-points, bands at 4 k-points): 4 s on 4 vCPUs (AMD EPYC 9R05).", "Our DFT code, r²SCAN DFPT Γ-point phonons, permittivity and Born charges with their ground state (10 atoms, 192 k-points, further k-points of its own for the field's response): 4 s on one H100 GPU.", "pydefect, finite-size charge corrections, 72 runs: 1 to 6 s each on 4 vCPUs (AMD EPYC), summing to 3.0 min.", "Its runs, timed or not, include those on the perfect crystal, and any on an element, but not those behind its hull of competing phases."]}}